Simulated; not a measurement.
{"formula": "FeNi3Rh2", "space_group": "C2/m", "property": "magnetic ground state among collinear orders", "method": {"name": "r²SCAN", "program": "dft", "known_error": "On metals of V to Ni other than oxides and halides in our tests, it told rightly whether a magnet has a net moment or is an antiferromagnet in 82 of 96, made strong magnets' net moments 14% too large on average, and gave moments to 13 of 22 that have no magnetic order. Its competing phases and elements may have used any of our builds. Put on one zero, their energies agreed within 0.13 meV per atom in nine of ten, but about one magnetic run in fifty ended in another state."}, "notes": ["The moments are spins alone, and a site's is that within a sphere whose radius is about 0.4 of its atom's shortest bond.", "A label such as Ni1 counts that element's sites, in the structure's order.", "Moments that are too large can reverse the polarisation's sign, as they do in iron.", "r²SCAN puts the magnetic metals Cr, Fe and Co too low in energy beside many of their compounds, so one that has been made can seem unstable, most of all where that element is among its competing phases.", "In our tests r²SCAN made most magnetic metals' net moments too large, a few by over half. A weak moment can be several times too large, and even a large one may not be real."], "caution": "Some of these results are doubtful; see the notes after them.", "values": {"magnetic_order": "ferromagnetic", "kind_of_order_is_decided_in_this_method": true, "net_moment_μB_per_formula_unit": 7.02, "magnetisation_T": 1.12, "site_moments_μB": {"Fe": 3.22, "Ni1": 0.92, "Ni2": 0.94, "Rh": 0.68}, "spin_polarisation_at_fermi_level_percent": -53, "list_of_orders": [{"order": "parallel spins", "energy_meV_per_magnetic_atom": 0}, {"order": "spins opposed in none of the Fe–Fe pairs at 2.62 Å, none at 4.45 Å and half at 6.42 Å", "energy_meV_per_magnetic_atom": 15.8}, {"order": "spins opposed in none of the Fe–Fe pairs at 2.62 Å, none at 4.45 Å and all at 6.42 Å", "energy_meV_per_magnetic_atom": 30}, {"order": "spins opposed in none of the Fe–Fe pairs at 2.62 Å, all at 4.45 Å and all at 6.42 Å", "energy_meV_per_magnetic_atom": 91}, {"order": "spins opposed in all of the Fe–Fe pairs at 2.62 Å, none at 4.45 Å and half at 6.42 Å", "energy_meV_per_magnetic_atom": 91}]}, "structure": {"cell": {"a": 12.561, "b": 2.623, "c": 4.446, "beta": 95.69}, "sites": [["Fe", "2a", 0, 0, 0], ["Ni", "2d", 0, 0.5, 0.5], ["Ni", "4i", 0.1629, 0, 0.3928], ["Rh", "4i", 0.3356, 0, 0.1166]], "relaxed_in": "r²SCAN", "starting_structure": "a calculated one from the Alexandria database"}, "ground_state": {"method": "r²SCAN", "program": "dft", "energy_above_hull_meV_per_atom": 65}, "notes_on_the_results": {"notes": ["By their coarse meshes of k-points, the list's energies can be several meV off.", "The polarisation is averaged over about 0.1 eV, and is negative since it favours the minority spin.", "This is the lowest state found from ten collinear starts. The list's distances and energies, per Fe or Ni atom, are from rougher runs with fewer k-points, on the structure relaxed from parallel spins. With the two compared states relaxed and with the full k-points, the best other state of short period (spins opposed in none of the pairs at 2.62 Å, none at 4.45 Å and all at 6.42 Å) lies 27 meV per Fe or Ni atom higher. An order that turns over less often, as with two layers up and two down, or unevenly, as with one spin in four, lies closer to parallel spins, at +14.4 meV per Fe or Ni atom with the full k-points, but isn't counted as the best other state. The list leaves out further states, from +95 up."]}}